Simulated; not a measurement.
{"film": "amorphous In₂O₃", "guest": "Pt", "method": "Plane-wave PAW DFT in our DFT code, at Γ, in fixed periodic cells with one added atom of the guest. Many starts were proposed by a learned potential, and r²SCAN found every structure here, with a cutoff of 330 eV, coarse grids and a held total spin. Energies are single points at those structures, with a free spin and the program's search for lower electronic states, in r²SCAN, r²SCAN+rVV10 and PBEsol at 570 eV, and in HSE06 and DD-PBE0 at 510 eV. (The cutoffs are smooth, and the program's warnings quote their upper ends, 10% higher.) Another method may prefer another site, spin or path than r²SCAN's. DD-PBE0 is PBE0 with 1/ε∞ of exact exchange, here 0.23. A full shell with a wide gap was tested for a magnetic state only in r²SCAN. There is no spin–orbit coupling, and no thermal or zero-point term. A cell's highest filled and lowest empty Kohn–Sham levels are given where they lie at the guest, shifted for its images, which can put them outside the gap.", "cells": "The film is modelled by 6 periodic cells, with no surface, which were chosen from 8 for a low energy and a wide gap. First the learned potential PET-MAD-S 1.6 quenched them from the melt at a median rate of about 60 K/ps, with springs to keep hot anions from pairing. r²SCAN, in an earlier build of our DFT code, then aged each by keeping whichever of over 100 local disturbances lowered it, and r²SCAN+rVV10 relaxed it to zero stress. This record uses 2 of them.", "check_against_measurements": "We found no measured energy of solution or charge level to check these against. Ten ions' bonds in silica, two silicate glasses and As₂Se₃ were a mean of 3.7% from those in X-ray absorption, and mostly too long, which missed our mark of 3%. The measured ions have compensating charges nearby, which these lack, and six are in a glass of another composition.", "known_errors": "Cells scatter by a median 0.14 eV, and in 10 trials another seed's first search moved the stablest energy by a mean of 0.15 eV (each about 6% of a typical one), and at worst by 0.65 eV. In cells four times as large, 9 energies at charge +1 moved by a mean of 0.02 eV (about 1%), 16 at +2 by 0.10 eV (2%), and 10 at higher charges by 0.25 eV (5%), and at worst by 0.53 eV. About a tenth of charged sites have a potential that is centred away from the guest, and can be further off. VASP's r²SCAN, at the same structures, differed from 21 energies of solution by a mean of 0.04 eV (1.5%). A search twice as hard found a site over 0.1 eV lower for 16 of 81 charges, and ended that much higher for 3. Real films have rarer and deeper sites, and other defects, than a few small cells do, and their density may differ.", "film_alone": {"atoms_in_a_cell": {"In": 42, "O": 63}, "density_g_per_cm3": 7.13, "r²SCAN_permittivity_at_Γ_as_a_median_of_three_cells": {"static": 15.25, "optical": 4.4}, "gap_at_Γ_eV": {"r²SCAN": 1.14, "r²SCAN+rVV10": 1.1, "PBEsol": 0.56, "HSE06": 2.1, "DD-PBE0": 2.64}}, "definitions": "An energy of solution is that of moving one atom from its own crystal (fcc Pt, relaxed in each semilocal method on a dense mesh), or from the vacuum, to the lowest site found in a cell. Any electrons go to or from the middle of that method's gap. A real contact sets another Fermi level, and each eV higher adds the charge × 1 eV, so a negative energy needn't mean that the metal dissolves. A charge is the whole cell's, and needn't be the guest's oxidation state. Its images are corrected by Kumagai and Oba's scheme. Charges from −1 to +4 were tried. A learned potential relaxed over 100 starts in a cell, in its voids and its bonds, and at each charge r²SCAN relaxed the lowest few and some others. The guest replaces no atom, so a slow reaction with the film could end lower. A charge has values only if r²SCAN leaves no loose electron, hole or spin in the film in at least half of the cells, though the film's own bonds may take up or give a pair of electrons. A level under 0 or over the gap lies in a band. Two of the film's atoms count as bonded up to 0.33 Å over their covalent radii's sum, unless both are Si, Ge, B or P and they share two or more N, O or C neighbours. A bond is listed as broken or made only if their distance also changes by over 0.5 Å, and a metal's contacts with metals, Si or Ge aren't listed.", "references'_moments_μB": {"the_free_atom": 2.0}, "doubts": ["Some of these results are doubtful; see the notes after them."], "notes_on_the_results": {"doubts": ["The search found the cell lower at mid-gap at charge +3, which has no value.", "At charge +2 in cell 2, in r²SCAN, r²SCAN+rVV10, PBEsol, HSE06 and DD-PBE0, an electron lies in the film, away from the guest.", "At charge +2 in cell 2, the program questions the state or energy in HSE06 and DD-PBE0 (gap_may_close).", "At charge +2, the cells' sites rank quite differently in PBEsol than in r²SCAN, so the mean there is probably too high, and its levels unsure."]}, "run_times": ["the guest's starting places, by geometry alone, 2 runs: 7 s each on 4 vCPUs (AMD EPYC 9755, AMD EPYC 9845).", "relaxations with a learned potential, and not DFT, 24 runs (106 atoms): 3 to 19 s each on one shared H100.", "relaxations at each charge, in r²SCAN at the searches' cutoff, in our DFT code, 2 runs (106 atoms): 176 to 180 s each on one H100.", "single points in r²SCAN, then r²SCAN+rVV10, then PBEsol, with the search for lower states, in our DFT code, 6 runs (105 to 106 atoms): 98 to 368 s each on 8 vCPUs (AMD EPYC, AMD EPYC 9755).", "single points in HSE06, then DD-PBE0, with the search for lower states, in our DFT code, 2 runs (105 atoms): 24 to 28 s each on one H200.", "single points in HSE06, then DD-PBE0, with the search for lower states, in our DFT code, 4 runs (106 atoms): 30 to 34 s each on one H100.", "relaxations of the film with the guest taken out, in r²SCAN at the searches' cutoff, in our DFT code, 2 runs (105 atoms): 266 to 439 s each on 4 vCPUs (AMD EPYC 9755).", "single points in r²SCAN, with the search for lower states, in our DFT code, 2 runs (105 atoms): 57 to 132 s each on 8 vCPUs (AMD EPYC 9755).", "relaxations at each charge, in r²SCAN at the searches' cutoff, in our DFT code (106 atoms): 1,423 s on 4 vCPUs (AMD EPYC 9755).", "the free atom in r²SCAN, in our DFT code (1 atoms): 597 s on 8 vCPUs (Intel Xeon).", "the free atom in r²SCAN+rVV10, in our DFT code (1 atoms): 1,055 s on 8 vCPUs (Intel Xeon).", "the free atom in PBEsol, in our DFT code (1 atoms): 42 s on 8 vCPUs (AMD EPYC).", "the free atom in HSE06, in our DFT code (1 atoms): 280 s on 8 vCPUs (Intel Xeon).", "the free atom in DD-PBE0, in our DFT code (1 atoms): 95 s on 8 vCPUs (AMD EPYC 9755).", "the guest's own crystal, relaxed in r²SCAN, in our DFT code (1 atoms): 18 s on 8 vCPUs (Intel Xeon).", "the guest's own crystal, relaxed in r²SCAN+rVV10, in our DFT code (1 atoms): 19 s on 8 vCPUs (Intel Xeon).", "the guest's own crystal, relaxed in PBEsol, in our DFT code (1 atoms): 13 s on 8 vCPUs (Intel Xeon)."]}